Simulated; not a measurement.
{"formula": "PdAs2O6", "space_group": "Pmna", "property": "effective masses", "method": {"name": "r²SCAN without spin–orbit coupling or phonons, as the bare bands' conductivity masses, averaged over each edge's carriers at 300 K", "program": "The DFT code and BoltzTraP2 26.3.1"}, "notes": ["A carrier's mass is the harmonic mean over directions.", "The distance to the next band is the least at one k-point, among the states within 0.1 eV of the edge.", "Coordinates of k are in the reciprocal axes of the conventional cell.", "The remaining notes are on the crystal's structure and ground state.", "In our tests on compounds of Rh, Ir, Pd, Pt or Au with oxygen or a halogen, the gap in r²SCAN was typically 30 to 50% narrower than HSE06's, which may itself be too wide."], "caution": "Some of these results are doubtful; see the notes after them.", "structure": {"cell": {"a": 13.093, "b": 4.559, "c": 4.506}, "sites": [["Pd", "2a", 0, 0, 0], ["As", "4f", 0.1685, 0.5, 0], ["O", "4g", 0.25, 0.3227, 0.25], ["O", "8i", 0.108, 0.2452, 0.8042]], "relaxed_in": "r²SCAN", "starting_structure": "a guess, made by putting other elements into another crystal's structure, and relaxing or resizing it with learned potentials"}, "values": {"electron_mass_mₑ": 2.3, "electron_masses_by_direction_mₑ": {"along a": 1.2, "along c": 2.5, "along b": 8.1}, "electron_density_of_states_mass_mₑ": 3.8, "effective_density_of_conduction_states_at_300_K_per_cm3": 1.9e+20, "conduction_bottom_at": "near k = (0, 0.38, 0)", "distance_to_the_next_conduction_band_eV": 0.22, "hole_mass_mₑ": 5.5, "hole_masses_by_direction_mₑ": {"along b": 2.1, "along c": 24, "along a": 29}, "hole_density_of_states_mass_mₑ": 12, "effective_density_of_valence_states_at_300_K_per_cm3": 1.1e+21, "valence_top_at": "zone-boundary point k = (0.5, 0.5, 0.5)", "distance_to_the_next_valence_band_eV": 0.0}, "ground_state": {"method": "r²SCAN", "program": "dft", "energy_above_hull_meV_per_atom": 62, "magnetic_order": "none"}, "notes_on_the_results": {"notes": ["Two bands meet at the valence top, to within 5 meV.", "The gap of these bands, 2.10 eV, is well under HSE06's with spin–orbit coupling, 3.69, so their edges may be other states than the real ones, or have other shapes.", "The remaining notes are on the crystal's structure and ground state.", "The crystal lies 62 meV per atom above another structure of this formula, one from the Materials Project in space group P-31m."], "on_the_method": {"known_error": "We have no test on bands as narrow as its holes', whose masses depend strongly on the functional, and whose real carriers often hop as small polarons."}}, "run_times": {"this_property": ["r²SCAN single point with band energies, 6 runs (18 atoms, 32 k-points): from 8 s (bands at 48 k-points) to 19 s (bands at 320 k-points) on 16 vCPUs (AMD EPYC), summing to 86 s.", "r²SCAN single point with band energies (18 atoms, 32 k-points, bands at 2 k-points): 9 s on 4 vCPUs (AMD EPYC).", "BoltzTraP2, band interpolation and Boltzmann transport (18 atoms, 9 bands, 607 irreducible k-points): 16 s on 4 vCPUs (AMD EPYC).", "Together these used 25 vCPU-minutes."]}}